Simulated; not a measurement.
{"material": "RhGe on InAs(110)", "family": "semiconductors under one contact", "design": {"semiconductor": "InAs", "face": "(110)", "contact": "RhGe"}, "name": "RhGe on InAs(110)", "semiconductor": "InAs", "semiconductor_face": "(110)", "contact": "RhGe", "contact_structure": "MnP type", "contact_space_group": "Pnma", "spin": "none, so any magnetic order is left out", "terminating_element": null, "segregated_element": null, "method": "Periodic cells of alternating semiconductor and contact, each with two interfaces and its own orientation of the contact, which takes the strain. The learned potential PET-MAD chose each cell's endings and arrangement. Our DFT code then relaxed all but the semiconductor's middle in r²SCAN (PAW, 480 eV). A barrier joins r²SCAN's Fermi level to the bulk's HSE06 band edges through the electrostatic potential in that middle, with spin–orbit coupling in the valence edge. It and the interface energy are means of the cell's two interfaces. The interface energy is against the bulk semiconductor and the strained contact, whose strain energy is the learned potential's, at the chemical potentials given, which are in the middle of any range that is left free, and against the pure element for any added atoms. That with no reservoir has each cell at the potentials that favour it least, of those that the two crystals allow. A relaxation has settled once its forces are under 0.12 eV/Å and the next step promises under 0.03 eV, or once they are under 0.35 eV/Å and two steps have gained under 0.03 eV.", "check_against_measurements": {"summary": "The calculated electron barriers were compared with 84 published values, for cleanly laid metals and a few silicides on 16 semiconductors, and their difference between two semiconductors under one contact was 0.42 eV off (root mean square), or 0.38 eV without two partly finished cases. Diamond, SiC, GaN and ZnO were then set aside, as their barriers had been 0.6 to 1.2 eV off in separate checks of changing the contact, and on the other eleven it was 0.30 eV off, against 0.58 eV for predicting none, with barriers that were 0.16 eV too low on average, and nearly 0.4 eV on ZnS, ZnTe and CdTe. The difference between two contacts on one III–V crystal was worse than predicting none, and so was that between two nitrides or other such compounds on Si or Ge. On Ge, counting a later comparison, six of the seven contacts that were calculated under 0.35 eV measure 0.49 to 0.60. The ordered alloys, InAs, GaSb, AlSb, AlP, BP, BAs, BeTe, CdSe, the polar faces of CdS, compound contacts on any of these but Si and Ge, hole barriers, interface energies and the effect of changing the face are unchecked.", "properties": {"electron barrier": {"bar": "missed, with an error in a change of 0.42 eV, against a bar of 0.40 and 1.50 for predicting no change, once two partly finished cases are counted", "least_change_taken_as_resolved": "0.45 eV"}}, "failed": {"a barrier's change between two contacts on one III–V crystal": "an error in a change of 0.22 eV, against a bar of 0.40 and 0.17 for predicting no change", "a barrier's change between two nitrides or other such compounds on Si or Ge": "an error in a change of 0.36 eV, against a bar of 0.40 and 0.26 for predicting no change"}}, "notes": ["arsenic's chemical potential is against its layers as r²SCAN relaxed them, which lie much further apart than in grey arsenic", "every interface is clean and at 0 K; the search lets the outer 3 to 4 Å of each crystal mix, which for a reactive metal can take up most or all of the contact, as that may be only 11 Å thick", "the search is short and can miss the lowest arrangement, and the barriers have no image lowering or band bending", "the k-mesh is shifted to leave out the zone's centre, so states at a band's very edge aren't sampled; a negative barrier means that the Fermi level lies in the band, and its size is rough", "VASP supplied the band edges' small steps from the k-mesh to the true extrema, and the spin–orbit shift"], "caution": "Some of these results are doubtful; see the notes after them.", "electron_barrier_eV": -0.38, "hole_barrier_eV": 0.63, "hse06_band_gap_eV": 0.25, "interface_energy_J_per_m2": 0.66, "interface_energy_with_no_reservoir_J_per_m2": 1.1, "values_are": "means over the cells", "cells_without_a_result": 0, "barrier_standard_error_eV": 0.12, "barrier_standard_error_is": "from these cells' scatter", "chemical_potentials_against_the_elements_eV": {"In": -0.39, "As": -0.39, "Rh": -0.56, "Ge": -0.56}, "cells": [{"contact_face": "(100)", "contact_strains_percent": [4.0, -4.9], "area_angstrom2": 105.5, "formula": "As55Ge40In53Rh50", "electron_barrier_eV": -0.38, "hole_barrier_eV": 0.63, "interface_energy_J_per_m2": 0.61, "k_mesh": [4, 2, 1], "largest_force_eV_per_angstrom": 0.235, "relaxation_settled": true, "thickest_mixed_layer_angstrom": 0.0, "contact_atoms": 90, "contact_atoms_over_3.6_angstrom_from_the_semiconductors": 58, "structure_from_the_learned_potential": {"lattice_angstrom": [[0.0, 6.108, 0.0], [-17.276, 0.0, 0.0], [-0.866, 0.912, 41.055]], "species": ["Rh", "Rh", "Rh", "Rh", "Rh", "Rh", "Rh", "Rh", "Rh", "Rh", "Ge", "Ge", "Ge", "Ge", "Ge", "Ge", "Ge", "Ge", "Ge", "Ge", "Rh", "Rh", "Rh", "Rh", "Rh", "Rh", "Rh", "Rh", "Rh", "Rh", "As", "In", "In", "In", "In", "As", "As", "As", "As", "In", "As", "As", "In", "As", "As", "In", "In", "In", "As", "In", "In", "In", "As", "As", "In", "As", "As", "As", "In", "As", "As", "In", "In", "In", "In", "As", "In", "As", "In", "As", "In", "As", "In", "As", "In", "As", "In", "As", "In", "As", "In", "As", "In", "As", "In", "As", "In", "As", "In", "As", "In", "As", "In", "As", "In", "As", "In", "As", "In", "As", "In", "As", "In", "As", "In", "As", "In", "As", "In", "As", "In", "As", "As", "As", "As", "In", "In", "In", "In", "As", "In", "In", "In", "As", "As", "As", "As", "In", "As", "As", "As", "As", "As", "In", "In", "In", "In", "As", "Rh", "Rh", "Rh", "Rh", "Rh", "Rh", "Rh", "Rh", "Rh", "Rh", "Ge", "Ge", "Ge", "Ge", "Ge", "Ge", "Ge", "Ge", "Ge", "Ge", "Rh", "Rh", "Rh", "Rh", "Rh", "Rh", "Rh", "Rh", "Rh", "Rh", "Ge", "Ge", "Ge", "Ge", "Ge", "Ge", "Ge", "Ge", "Ge", "Ge", "Rh", "Rh", "Rh", "Rh", "Rh", "Rh", "Rh", "Rh", "Rh", "Rh", "Ge", "Ge", "Ge", "Ge", "Ge", "Ge", "Ge", "Ge", "Ge", "Ge"], "cartesian_positions_angstrom": [[-15.594, 2.886, -18.945], [-1.729, 2.846, -18.919], [-5.148, 2.858, -18.826], [-12.069, 2.828, -18.774], [-0.055, 0.412, -18.86], [-8.577, 2.815, -18.705], [-13.793, 0.39, -18.773], [-3.413, 0.408, -18.794], [-6.904, 0.362, -18.66], [-10.293, 0.341, -18.625], [-3.421, 4.253, -17.775], [-13.848, 4.21, -17.786], [-0.032, 4.246, -17.802], [-6.825, 4.166, -17.583], [-10.365, 4.114, -17.561], [-15.487, 1.262, -17.176], [-5.155, 1.222, -17.039], [-1.702, 1.136, -17.036], [-12.123, 1.172, -16.958], [-8.582, 1.123, -16.832], [-1.745, 3.48, -16.132], [-15.596, 3.511, -16.113], [-17.041, 5.954, -16.045], [-4.956, 3.461, -15.952], [-12.296, 3.483, -15.958], [-8.567, 3.488, -15.902], [-3.516, 5.929, -15.941], [-13.958, 5.868, -15.914], [-10.45, 5.826, -15.802], [-6.68, 5.831, -15.768], [-0.014, 2.122, -15.031], [-10.449, 2.176, -14.486], [-6.773, 2.152, -14.433], [-14.055, 2.088, -14.426], [-3.223, 2.088, -14.383], [-8.588, 5.256, -14.324], [-12.246, 5.182, -14.288], [-15.594, 5.06, -14.289], [-4.967, 5.104, -14.196], [-1.575, 5.157, -14.114], [-15.012, 1.526, -11.966], [-2.265, 1.536, -11.927], [-17.223, -0.007, -11.942], [-10.74, 1.606, -11.887], [-6.524, 1.601, -11.845], [-8.637, 0.029, -11.754], [-12.84, -0.006, -11.753], [-4.43, 0.012, -11.663], [-17.252, 4.59, -9.766], [-2.151, 3.077, -9.758], [-15.107, 3.048, -9.781], [-10.772, 3.054, -9.69], [-8.644, 4.58, -9.659], [-12.932, 4.536, -9.672], [-6.51, 3.068, -9.659], [-4.339, 4.534, -9.617], [-2.131, 1.543, -7.593], [-15.122, 1.542, -7.597], [0.013, 6.095, -7.562], [-10.804, 1.518, -7.557], [-6.476, 1.513, -7.546], [-12.976, 6.12, -7.533], [-4.29, 0.035, -7.508], [-8.644, 0.019, -7.511], [-10.797, 3.054, -5.399], [-12.957, 4.581, -5.399], [-6.478, 3.054, -5.399], [-8.638, 4.581, -5.399], [-2.16, 3.054, -5.399], [-4.319, 4.581, -5.399], [-15.116, 3.054, -5.399], [0.0, 4.581, -5.399], [-8.638, 0.0, -3.239], [-10.797, 1.527, -3.239], [-4.319, 0.0, -3.239], [-6.478, 1.527, -3.239], [0.0, 0.0, -3.239], [-2.16, 1.527, -3.239], [-12.957, 0.0, -3.239], [-15.116, 1.527, -3.239], [-6.478, 3.054, -1.08], [-8.638, 4.581, -1.08], [-2.16, 3.054, -1.08], [-4.319, 4.581, -1.08], [-15.116, 3.054, -1.08], [0.0, 4.581, -1.08], [-10.797, 3.054, -1.08], [-12.957, 4.581, -1.08], [-4.319, 0.0, 1.08], [-6.478, 1.527, 1.08], [0.0, 0.0, 1.08], [-2.16, 1.527, 1.08], [-12.957, 0.0, 1.08], [-15.116, 1.527, 1.08], [-8.638, 0.0, 1.08], [-10.797, 1.527, 1.08], [-2.16, 3.054, 3.239], [-4.319, 4.581, 3.239], [-15.116, 3.054, 3.239], [0.0, 4.581, 3.239], [-10.797, 3.054, 3.239], [-12.957, 4.581, 3.239], [-6.478, 3.054, 3.239], [-8.638, 4.581, 3.239], [0.0, 0.0, 5.399], [-2.16, 1.527, 5.399], [-12.957, 0.0, 5.399], [-15.116, 1.527, 5.399], [-8.638, 0.0, 5.399], [-10.797, 1.527, 5.399], [-4.319, 0.0, 5.399], [-6.478, 1.527, 5.399], [-0.017, 4.511, 7.502], [-8.634, 4.512, 7.502], [-4.325, 4.55, 7.509], [-2.191, 3.052, 7.52], [-6.463, 3.053, 7.52], [-10.829, 3.055, 7.574], [-15.099, 3.052, 7.577], [-12.964, 4.623, 7.662], [-0.113, 0.021, 9.526], [-8.547, 0.016, 9.53], [-4.323, 6.095, 9.594], [-2.233, 1.58, 9.7], [-6.419, 1.571, 9.693], [-10.701, 1.546, 9.757], [-15.236, 1.548, 9.766], [-12.979, 0.036, 9.892], [-0.669, 5.186, 12.041], [-7.962, 5.153, 12.041], [-11.325, 5.067, 12.123], [-4.315, 5.059, 12.101], [-14.531, 5.024, 12.168], [-9.718, 2.112, 12.194], [-16.167, 2.099, 12.227], [-2.492, 2.049, 12.314], [-6.151, 2.045, 12.301], [-12.928, 1.938, 12.827], [-2.422, 4.47, 13.556], [-6.2, 4.456, 13.565], [-9.544, 4.363, 13.697], [-16.387, 4.367, 13.69], [-12.877, 4.304, 13.818], [-4.333, 0.668, 13.746], [-7.993, 0.674, 13.783], [-0.646, 0.698, 13.791], [-14.66, 0.562, 13.89], [-11.18, 0.573, 13.889], [-4.332, 3.04, 14.647], [-7.79, 2.944, 14.803], [-14.665, 2.917, 14.874], [-0.846, 2.972, 14.821], [-11.171, 2.878, 14.908], [-6.107, 6.126, 15.38], [-2.558, 6.147, 15.38], [-12.913, 6.015, 15.599], [-16.373, 6.038, 15.583], [-9.492, 6.002, 15.594], [-2.659, 3.816, 16.42], [-6.048, 3.807, 16.452], [-9.475, 3.738, 16.588], [-16.363, 3.753, 16.545], [-12.905, 3.726, 16.627], [-4.356, 1.347, 16.528], [-7.78, 1.313, 16.636], [-0.855, 1.317, 16.601], [-14.624, 1.28, 16.699], [-11.193, 1.268, 16.728], [-7.752, 5.117, 17.693], [-11.184, 5.082, 17.767], [-14.626, 5.08, 17.739], [-0.888, 5.087, 17.609], [-4.358, 5.175, 17.594], [-6.06, 2.108, 18.272], [-9.468, 2.065, 18.399], [-12.89, 2.049, 18.424], [-16.386, 2.044, 18.344], [-2.634, 2.092, 18.221], [-6.046, 4.368, 19.378], [-9.453, 4.337, 19.469], [-12.874, 4.334, 19.475], [-16.424, 4.364, 19.348], [-2.651, 4.368, 19.289], [-7.745, 0.71, 19.491], [-11.157, 0.694, 19.548], [-14.634, 0.703, 19.488], [-0.915, 0.725, 19.37], [-4.35, 0.739, 19.39], [-7.738, 2.976, 20.587], [-11.161, 2.968, 20.642], [-14.671, 3.021, 20.503], [-0.909, 3.014, 20.41], [-4.328, 3.001, 20.47], [-6.034, 6.082, 21.179], [-9.458, 6.01, 21.262], [-12.886, 6.058, 21.237], [-16.436, 6.113, 21.104], [-2.614, 6.053, 21.073]]}, "structure_relaxed_in_r2scan": {"lattice_angstrom": [[0.0, 6.108, 0.0], [-17.276, 0.0, 0.0], [-0.875, 0.887, 41.076]], "species": ["Rh", "Rh", "Rh", "Rh", "Rh", "Rh", "Rh", "Rh", "Rh", "Rh", "Ge", "Ge", "Ge", "Ge", "Ge", "Ge", "Ge", "Ge", "Ge", "Ge", "Rh", "Rh", "Rh", "Rh", "Rh", "Rh", "Rh", "Rh", "Rh", "Rh", "As", "In", "In", "In", "In", "As", "As", "As", "As", "In", "As", "As", "In", "As", "As", "In", "In", "In", "As", "In", "In", "In", "As", "As", "In", "As", "As", "As", "In", "As", "As", "In", "In", "In", "In", "As", "In", "As", "In", "As", "In", "As", "In", "As", "In", "As", "In", "As", "In", "As", "In", "As", "In", "As", "In", "As", "In", "As", "In", "As", "In", "As", "In", "As", "In", "As", "In", "As", "In", "As", "In", "As", "In", "As", "In", "As", "In", "As", "In", "As", "In", "As", "As", "As", "As", "In", "In", "In", "In", "As", "In", "In", "In", "As", "As", "As", "As", "In", "As", "As", "As", "As", "As", "In", "In", "In", "In", "As", "Rh", "Rh", "Rh", "Rh", "Rh", "Rh", "Rh", "Rh", "Rh", "Rh", "Ge", "Ge", "Ge", "Ge", "Ge", "Ge", "Ge", "Ge", "Ge", "Ge", "Rh", "Rh", "Rh", "Rh", "Rh", "Rh", "Rh", "Rh", "Rh", "Rh", "Ge", "Ge", "Ge", "Ge", "Ge", "Ge", "Ge", "Ge", "Ge", "Ge", "Rh", "Rh", "Rh", "Rh", "Rh", "Rh", "Rh", "Rh", "Rh", "Rh", "Ge", "Ge", "Ge", "Ge", "Ge", "Ge", "Ge", "Ge", "Ge", "Ge"], "cartesian_positions_angstrom": [[-15.611, 2.89, -18.966], [-1.675, 2.857, -18.949], [-5.154, 2.875, -18.867], [-12.056, 2.848, -18.806], [-0.015, 0.43, -18.842], [-8.577, 2.811, -18.73], [-13.784, 0.438, -18.797], [-3.426, 0.447, -18.817], [-6.89, 0.388, -18.69], [-10.294, 0.37, -18.635], [-3.411, 4.276, -17.859], [-13.841, 4.247, -17.867], [-0.007, 4.28, -17.788], [-6.823, 4.186, -17.653], [-10.359, 4.137, -17.621], [-15.468, 1.272, -17.201], [-5.167, 1.223, -17.106], [-1.709, 1.145, -17.098], [-12.079, 1.192, -17.033], [-8.593, 1.099, -16.86], [-1.814, 3.498, -16.164], [-15.489, 3.559, -16.138], [-17.045, 5.993, -16.003], [-4.92, 3.426, -16.003], [-12.34, 3.442, -15.995], [-8.547, 3.469, -15.946], [-3.513, 5.988, -15.948], [-13.869, 5.932, -15.946], [-10.54, 5.779, -15.786], [-6.627, 5.806, -15.785], [-0.006, 2.184, -15.193], [-10.434, 2.141, -14.564], [-6.786, 2.107, -14.497], [-14.094, 2.088, -14.392], [-3.176, 2.087, -14.373], [-8.588, 5.297, -14.397], [-12.289, 5.106, -14.256], [-15.508, 5.092, -14.294], [-4.926, 5.063, -14.205], [-1.577, 5.112, -14.114], [-15.045, 1.489, -11.94], [-2.308, 1.576, -11.903], [-17.3, -0.038, -11.955], [-10.772, 1.6, -11.917], [-6.543, 1.592, -11.87], [-8.662, 0.026, -11.795], [-12.858, -0.027, -11.749], [-4.45, 0.007, -11.69], [-17.265, 4.599, -9.738], [-2.172, 3.102, -9.738], [-15.11, 3.054, -9.797], [-10.774, 3.031, -9.713], [-8.655, 4.578, -9.685], [-12.93, 4.528, -9.657], [-6.521, 3.059, -9.689], [-4.366, 4.551, -9.617], [-2.143, 1.544, -7.581], [-15.124, 1.552, -7.592], [0.012, 6.108, -7.56], [-10.804, 1.518, -7.551], [-6.494, 1.523, -7.546], [-12.976, 6.122, -7.544], [-4.313, 0.04, -7.52], [-8.649, 0.004, -7.537], [-10.797, 3.054, -5.399], [-12.957, 4.581, -5.399], [-6.478, 3.054, -5.399], [-8.638, 4.581, -5.399], [-2.16, 3.054, -5.399], [-4.319, 4.581, -5.399], [-15.116, 3.054, -5.399], [0.0, 4.581, -5.399], [-8.638, 0.0, -3.239], [-10.797, 1.527, -3.239], [-4.319, 0.0, -3.239], [-6.478, 1.527, -3.239], [0.0, 0.0, -3.239], [-2.16, 1.527, -3.239], [-12.957, 0.0, -3.239], [-15.116, 1.527, -3.239], [-6.478, 3.054, -1.08], [-8.638, 4.581, -1.08], [-2.16, 3.054, -1.08], [-4.319, 4.581, -1.08], [-15.116, 3.054, -1.08], [0.0, 4.581, -1.08], [-10.797, 3.054, -1.08], [-12.957, 4.581, -1.08], [-4.319, 0.0, 1.08], [-6.478, 1.527, 1.08], [0.0, 0.0, 1.08], [-2.16, 1.527, 1.08], [-12.957, 0.0, 1.08], [-15.116, 1.527, 1.08], [-8.638, 0.0, 1.08], [-10.797, 1.527, 1.08], [-2.16, 3.054, 3.239], [-4.319, 4.581, 3.239], [-15.116, 3.054, 3.239], [0.0, 4.581, 3.239], [-10.797, 3.054, 3.239], [-12.957, 4.581, 3.239], [-6.478, 3.054, 3.239], [-8.638, 4.581, 3.239], [0.0, 0.0, 5.399], [-2.16, 1.527, 5.399], [-12.957, 0.0, 5.399], [-15.116, 1.527, 5.399], [-8.638, 0.0, 5.399], [-10.797, 1.527, 5.399], [-4.319, 0.0, 5.399], [-6.478, 1.527, 5.399], [-0.032, 4.515, 7.494], [-8.618, 4.512, 7.489], [-4.314, 4.569, 7.519], [-2.199, 3.03, 7.554], [-6.438, 3.053, 7.533], [-10.823, 3.062, 7.585], [-15.102, 3.072, 7.578], [-12.957, 4.643, 7.662], [-0.104, 0.004, 9.544], [-8.538, 0.032, 9.506], [-4.326, 6.092, 9.638], [-2.223, 1.568, 9.738], [-6.42, 1.584, 9.701], [-10.698, 1.539, 9.744], [-15.223, 1.541, 9.724], [-12.957, 0.032, 9.931], [-0.62, 5.175, 12.059], [-7.994, 5.225, 12.02], [-11.327, 4.945, 12.187], [-4.342, 5.046, 12.147], [-14.516, 5.047, 12.109], [-9.788, 2.117, 12.207], [-16.093, 2.111, 12.191], [-2.498, 2.068, 12.378], [-6.156, 2.1, 12.326], [-12.921, 1.94, 12.855], [-2.415, 4.516, 13.532], [-6.285, 4.505, 13.541], [-9.439, 4.314, 13.714], [-16.275, 4.329, 13.685], [-13.012, 4.311, 13.819], [-4.37, 0.707, 13.781], [-8.001, 0.722, 13.821], [-0.592, 0.712, 13.807], [-14.687, 0.569, 13.902], [-11.161, 0.522, 13.906], [-4.334, 3.068, 14.665], [-7.756, 2.936, 14.871], [-14.665, 2.873, 14.95], [-0.82, 2.989, 14.804], [-11.192, 2.912, 14.896], [-6.099, 6.098, 15.451], [-2.559, 6.143, 15.406], [-12.913, 5.988, 15.642], [-16.354, 6.012, 15.631], [-9.502, 5.983, 15.64], [-2.61, 3.8, 16.403], [-6.036, 3.785, 16.469], [-9.478, 3.706, 16.61], [-16.391, 3.714, 16.56], [-12.892, 3.709, 16.631], [-4.341, 1.368, 16.542], [-7.771, 1.302, 16.662], [-0.852, 1.324, 16.592], [-14.612, 1.265, 16.733], [-11.21, 1.286, 16.732], [-7.762, 5.106, 17.694], [-11.181, 5.099, 17.753], [-14.635, 5.057, 17.74], [-0.876, 5.114, 17.602], [-4.323, 5.182, 17.576], [-6.05, 2.096, 18.316], [-9.478, 2.057, 18.433], [-12.889, 2.053, 18.454], [-16.389, 2.032, 18.378], [-2.612, 2.106, 18.23], [-6.026, 4.375, 19.36], [-9.471, 4.328, 19.471], [-12.873, 4.34, 19.466], [-16.438, 4.364, 19.342], [-2.621, 4.381, 19.281], [-7.754, 0.682, 19.506], [-11.159, 0.667, 19.57], [-14.634, 0.68, 19.506], [-0.919, 0.701, 19.393], [-4.312, 0.726, 19.402], [-7.738, 2.962, 20.546], [-11.175, 2.945, 20.622], [-14.682, 3.015, 20.475], [-0.903, 2.978, 20.395], [-4.303, 2.998, 20.442], [-6.03, 6.063, 21.172], [-9.464, 5.982, 21.283], [-12.897, 6.046, 21.241], [-16.432, 6.085, 21.114], [-2.601, 6.044, 21.11]]}}, {"contact_face": "(110)", "contact_strains_percent": [-1.2, -4.9], "area_angstrom2": 79.1, "formula": "As35Ge32In33Rh36", "electron_barrier_eV": -0.17, "hole_barrier_eV": 0.42, "interface_energy_J_per_m2": 0.76, "rough_electron_barriers_at_the_semiconductors_upper_and_lower_faces_from_the_field_in_its_middle_eV": [-0.1, -0.24], "k_mesh": [4, 2, 1], "largest_force_eV_per_angstrom": 0.041, "relaxation_settled": true, "thickest_mixed_layer_angstrom": 0.0, "contact_atoms": 68, "contact_atoms_over_3.6_angstrom_from_the_semiconductors": 36, "structure_from_the_learned_potential": {"lattice_angstrom": [[0.0, 6.108, 0.0], [-12.957, 0.0, 0.0], [-4.957, 0.336, 36.449]], "species": ["Rh", "Rh", "Rh", "Rh", "Ge", "Ge", "Ge", "Ge", "Rh", "Rh", "Rh", "Rh", "Ge", "Ge", "Ge", "Ge", "Rh", "Rh", "Rh", "Rh", "As", "As", "As", "In", "In", "As", "In", "In", "As", "As", "As", "In", "As", "As", "In", "In", "In", "As", "In", "As", "In", "As", "In", "As", "In", "As", "In", "As", "In", "As", "In", "As", "In", "As", "In", "As", "In", "As", "In", "As", "In", "As", "In", "As", "In", "As", "In", "As", "In", "As", "In", "As", "In", "In", "As", "As", "As", "In", "As", "As", "In", "In", "In", "As", "In", "In", "As", "As", "Rh", "Rh", "Rh", "Rh", "Ge", "Ge", "Ge", "Ge", "Rh", "Rh", "Rh", "Rh", "Ge", "Ge", "Ge", "Ge", "Rh", "Rh", "Rh", "Rh", "Ge", "Ge", "Ge", "Ge", "Rh", "Rh", "Rh", "Rh", "Ge", "Ge", "Ge", "Ge", "Rh", "Rh", "Rh", "Rh", "Ge", "Ge", "Ge", "Ge", "Rh", "Rh", "Rh", "Rh", "Ge", "Ge", "Ge", "Ge"], "cartesian_positions_angstrom": [[-4.696, 4.856, -15.169], [-1.393, 1.816, -15.104], [-11.19, 4.825, -15.127], [-7.853, 1.801, -15.044], [-5.538, 1.027, -14.596], [-12.056, 1.006, -14.572], [-2.914, 0.104, -14.211], [-9.359, 0.032, -14.16], [-10.228, 2.355, -13.66], [-3.709, 2.447, -13.661], [-7.035, 5.414, -13.644], [-0.604, 5.435, -13.578], [-1.472, 3.147, -12.978], [-7.977, 3.135, -12.947], [-11.728, 4.065, -12.78], [-5.196, 4.147, -12.746], [-6.024, 1.868, -12.265], [-12.559, 1.777, -12.198], [-9.533, 4.764, -12.045], [-2.977, 5.011, -12.004], [-10.351, 0.922, -11.631], [-3.783, 1.216, -11.534], [-0.867, 6.092, -11.248], [-7.37, 0.055, -11.07], [-10.909, 3.005, -9.973], [-4.399, 4.686, -9.861], [-6.388, 2.838, -9.813], [-2.401, 2.91, -9.77], [-8.563, 4.395, -9.549], [-0.161, 4.479, -9.56], [-10.804, 1.605, -7.641], [-4.279, 6.087, -7.56], [-2.15, 1.508, -7.544], [-6.448, 1.486, -7.541], [-8.68, 0.048, -7.512], [-12.924, 0.04, -7.498], [-10.797, 3.054, -5.399], [0.0, 4.581, -5.399], [-6.478, 3.054, -5.399], [-8.638, 4.581, -5.399], [-2.16, 3.054, -5.399], [-4.319, 4.581, -5.399], [-8.638, 0.0, -3.239], [-10.797, 1.527, -3.239], [-4.319, 0.0, -3.239], [-6.478, 1.527, -3.239], [0.0, 0.0, -3.239], [-2.16, 1.527, -3.239], [-6.478, 3.054, -1.08], [-8.638, 4.581, -1.08], [-2.16, 3.054, -1.08], [-4.319, 4.581, -1.08], [-10.797, 3.054, -1.08], [0.0, 4.581, -1.08], [-4.319, 0.0, 1.08], [-6.478, 1.527, 1.08], [0.0, 0.0, 1.08], [-2.16, 1.527, 1.08], [-8.638, 0.0, 1.08], [-10.797, 1.527, 1.08], [-2.16, 3.054, 3.239], [-4.319, 4.581, 3.239], [-10.797, 3.054, 3.239], [0.0, 4.581, 3.239], [-6.478, 3.054, 3.239], [-8.638, 4.581, 3.239], [0.0, 0.0, 5.399], [-2.16, 1.527, 5.399], [-8.638, 0.0, 5.399], [-10.797, 1.527, 5.399], [-4.319, 0.0, 5.399], [-6.478, 1.527, 5.399], [-6.46, 3.154, 7.466], [-2.163, 3.084, 7.482], [-12.94, 4.547, 7.562], [-4.303, 4.641, 7.596], [-8.672, 4.604, 7.601], [-10.816, 3.014, 7.609], [-2.008, 1.379, 9.505], [-6.507, 1.539, 9.591], [-8.703, 6.103, 9.818], [-4.278, 0.06, 9.814], [-12.832, 5.892, 9.86], [-10.856, 1.59, 9.894], [-1.122, 3.196, 11.148], [-7.354, 3.46, 11.158], [-11.074, 4.479, 11.701], [-4.372, 4.298, 11.714], [-11.749, 2.186, 12.211], [-5.305, 2.075, 12.188], [-2.218, 5.288, 12.288], [-8.801, 5.194, 12.332], [-9.555, 1.364, 12.868], [-3.088, 1.419, 12.908], [-6.85, 0.382, 13.036], [-0.341, 0.452, 13.122], [-4.573, 5.76, 13.723], [-11.071, 5.79, 13.789], [-7.75, 2.686, 13.755], [-1.214, 2.724, 13.796], [-5.421, 3.422, 14.273], [-11.879, 3.481, 14.327], [-2.723, 4.444, 14.628], [-9.234, 4.399, 14.71], [-10.092, 2.12, 15.261], [-6.921, 5.187, 15.16], [-3.594, 2.132, 15.269], [-0.428, 5.202, 15.245], [-1.267, 1.366, 15.847], [-7.748, 1.356, 15.817], [-5.097, 0.389, 16.182], [-11.573, 0.414, 16.244], [-5.933, 2.731, 16.712], [-12.414, 2.74, 16.755], [-2.753, 5.755, 16.74], [-9.217, 5.765, 16.756], [-3.608, 3.464, 17.366], [-10.082, 3.467, 17.358], [-0.9, 4.483, 17.718], [-7.359, 4.478, 17.684], [-1.762, 2.14, 18.253], [-8.229, 2.146, 18.234], [-11.506, 5.196, 18.333], [-5.03, 5.2, 18.304], [-12.382, 1.423, 18.886], [-5.883, 1.429, 18.848], [-3.176, 0.395, 19.203], [-9.653, 0.418, 19.189], [-4.034, 2.704, 19.817], [-10.518, 2.714, 19.8], [-0.851, 5.787, 19.858], [-7.318, 5.797, 19.822], [-1.679, 3.439, 20.365], [-8.161, 3.472, 20.324], [-11.99, 4.411, 20.745], [-5.512, 4.425, 20.724]]}, "structure_relaxed_in_r2scan": {"lattice_angstrom": [[0.0, 6.108, 0.0], [-12.957, 0.0, 0.0], [-5.11, 0.314, 36.368]], "species": ["Rh", "Rh", "Rh", "Rh", "Ge", "Ge", "Ge", "Ge", "Rh", "Rh", "Rh", "Rh", "Ge", "Ge", "Ge", "Ge", "Rh", "Rh", "Rh", "Rh", "As", "As", "As", "In", "In", "As", "In", "In", "As", "As", "As", "In", "As", "As", "In", "In", "In", "As", "In", "As", "In", "As", "In", "As", "In", "As", "In", "As", "In", "As", "In", "As", "In", "As", "In", "As", "In", "As", "In", "As", "In", "As", "In", "As", "In", "As", "In", "As", "In", "As", "In", "As", "In", "In", "As", "As", "As", "In", "As", "As", "In", "In", "In", "As", "In", "In", "As", "As", "Rh", "Rh", "Rh", "Rh", "Ge", "Ge", "Ge", "Ge", "Rh", "Rh", "Rh", "Rh", "Ge", "Ge", "Ge", "Ge", "Rh", "Rh", "Rh", "Rh", "Ge", "Ge", "Ge", "Ge", "Rh", "Rh", "Rh", "Rh", "Ge", "Ge", "Ge", "Ge", "Rh", "Rh", "Rh", "Rh", "Ge", "Ge", "Ge", "Ge", "Rh", "Rh", "Rh", "Rh", "Ge", "Ge", "Ge", "Ge"], "cartesian_positions_angstrom": [[-4.661, 4.853, -15.147], [-1.354, 1.805, -15.085], [-11.177, 4.819, -15.051], [-7.829, 1.813, -15.042], [-5.528, 1.014, -14.63], [-12.03, 0.992, -14.594], [-2.928, 0.152, -14.236], [-9.368, 0.104, -14.146], [-10.259, 2.382, -13.652], [-3.734, 2.465, -13.679], [-7.062, 5.469, -13.66], [-0.661, 5.456, -13.573], [-1.498, 3.193, -13.032], [-7.985, 3.233, -13.017], [-11.779, 4.09, -12.728], [-5.24, 4.181, -12.762], [-6.055, 1.907, -12.322], [-12.61, 1.757, -12.241], [-9.575, 4.792, -12.088], [-3.047, 5.059, -12.017], [-10.398, 0.976, -11.617], [-3.843, 1.248, -11.546], [-0.911, 6.083, -11.223], [-7.552, 0.227, -11.125], [-10.824, 3.076, -9.957], [-4.243, 4.577, -9.816], [-6.337, 2.884, -9.838], [-2.272, 2.785, -9.821], [-8.523, 4.44, -9.588], [-0.146, 4.465, -9.561], [-10.808, 1.607, -7.632], [-4.281, 6.076, -7.591], [-2.146, 1.494, -7.521], [-6.443, 1.502, -7.554], [-8.677, 0.044, -7.531], [-12.923, 0.034, -7.495], [-10.797, 3.054, -5.399], [0.0, 4.581, -5.399], [-6.478, 3.054, -5.399], [-8.638, 4.581, -5.399], [-2.16, 3.054, -5.399], [-4.319, 4.581, -5.399], [-8.638, 0.0, -3.239], [-10.797, 1.527, -3.239], [-4.319, 0.0, -3.239], [-6.478, 1.527, -3.239], [0.0, 0.0, -3.239], [-2.16, 1.527, -3.239], [-6.478, 3.054, -1.08], [-8.638, 4.581, -1.08], [-2.16, 3.054, -1.08], [-4.319, 4.581, -1.08], [-10.797, 3.054, -1.08], [0.0, 4.581, -1.08], [-4.319, 0.0, 1.08], [-6.478, 1.527, 1.08], [0.0, 0.0, 1.08], [-2.16, 1.527, 1.08], [-8.638, 0.0, 1.08], [-10.797, 1.527, 1.08], [-2.16, 3.054, 3.239], [-4.319, 4.581, 3.239], [-10.797, 3.054, 3.239], [0.0, 4.581, 3.239], [-6.478, 3.054, 3.239], [-8.638, 4.581, 3.239], [0.0, 0.0, 5.399], [-2.16, 1.527, 5.399], [-8.638, 0.0, 5.399], [-10.797, 1.527, 5.399], [-4.319, 0.0, 5.399], [-6.478, 1.527, 5.399], [-6.439, 3.144, 7.485], [-2.134, 3.12, 7.466], [-12.911, 4.586, 7.588], [-4.288, 4.664, 7.606], [-8.659, 4.604, 7.598], [-10.808, 3.005, 7.634], [-1.993, 1.398, 9.463], [-6.526, 1.584, 9.638], [-8.702, 6.073, 9.859], [-4.295, 0.138, 9.828], [-12.888, 5.848, 9.979], [-10.875, 1.549, 9.904], [-1.095, 3.172, 11.146], [-7.188, 3.589, 11.2], [-11.005, 4.519, 11.737], [-4.257, 4.355, 11.718], [-11.628, 2.212, 12.22], [-5.22, 2.079, 12.185], [-2.08, 5.231, 12.448], [-8.732, 5.203, 12.426], [-9.474, 1.376, 12.897], [-3.016, 1.408, 12.881], [-6.763, 0.444, 13.091], [-0.239, 0.5, 13.178], [-4.494, 5.76, 13.764], [-11.0, 5.795, 13.843], [-7.68, 2.705, 13.756], [-1.131, 2.717, 13.785], [-5.384, 3.462, 14.255], [-11.846, 3.51, 14.374], [-2.725, 4.37, 14.724], [-9.201, 4.349, 14.769], [-10.077, 2.096, 15.249], [-6.923, 5.171, 15.143], [-3.585, 2.099, 15.212], [-0.456, 5.189, 15.22], [-1.28, 1.361, 15.861], [-7.732, 1.329, 15.808], [-5.118, 0.41, 16.167], [-11.601, 0.435, 16.242], [-5.943, 2.743, 16.678], [-12.438, 2.744, 16.747], [-2.782, 5.771, 16.742], [-9.248, 5.782, 16.742], [-3.615, 3.449, 17.323], [-10.098, 3.482, 17.339], [-0.973, 4.442, 17.716], [-7.421, 4.435, 17.65], [-1.796, 2.118, 18.269], [-8.267, 2.115, 18.211], [-11.578, 5.175, 18.285], [-5.096, 5.166, 18.243], [-12.426, 1.37, 18.837], [-5.926, 1.379, 18.777], [-3.282, 0.392, 19.189], [-9.752, 0.432, 19.156], [-4.126, 2.705, 19.759], [-10.605, 2.731, 19.737], [-0.96, 5.803, 19.829], [-7.407, 5.79, 19.759], [-1.785, 3.479, 20.328], [-8.257, 3.487, 20.259], [-12.111, 4.388, 20.677], [-5.624, 4.402, 20.651]]}}, {"contact_face": "(100)", "contact_strains_percent": [-2.5, -4.9], "area_angstrom2": 79.1, "formula": "As42Ge40In40Rh48", "electron_barrier_eV": -0.58, "hole_barrier_eV": 0.83, "interface_energy_J_per_m2": 0.61, "k_mesh": [4, 2, 1], "largest_force_eV_per_angstrom": 0.093, "relaxation_settled": true, "thickest_mixed_layer_angstrom": 0.0, "contact_atoms": 88, "contact_atoms_over_3.6_angstrom_from_the_semiconductors": 64, "structure_from_the_learned_potential": {"lattice_angstrom": [[0.0, 6.108, 0.0], [-12.957, 0.0, 0.0], [-6.016, -3.048, 44.509]], "species": ["Rh", "Rh", "Rh", "Rh", "Rh", "Rh", "Rh", "Rh", "Ge", "Ge", "Ge", "Ge", "Ge", "Ge", "Ge", "Ge", "Rh", "Rh", "Rh", "Rh", "Rh", "Rh", "Rh", "Rh", "In", "In", "In", "In", "As", "As", "As", "As", "As", "As", "In", "As", "In", "In", "In", "As", "In", "As", "As", "In", "As", "As", "As", "In", "In", "In", "In", "As", "In", "As", "In", "As", "In", "As", "In", "As", "In", "As", "In", "As", "In", "As", "In", "As", "In", "As", "In", "As", "In", "As", "In", "As", "In", "As", "In", "As", "In", "As", "In", "As", "In", "As", "As", "As", "In", "In", "In", "As", "In", "In", "As", "As", "As", "In", "As", "As", "As", "As", "In", "In", "In", "As", "Rh", "Rh", "Rh", "Rh", "Rh", "Rh", "Rh", "Rh", "Ge", "Ge", "Ge", "Ge", "Ge", "Ge", "Ge", "Ge", "Rh", "Rh", "Rh", "Rh", "Rh", "Rh", "Rh", "Rh", "Ge", "Ge", "Ge", "Ge", "Ge", "Ge", "Ge", "Ge", "Rh", "Rh", "Rh", "Rh", "Rh", "Rh", "Rh", "Rh", "Ge", "Ge", "Ge", "Ge", "Ge", "Ge", "Ge", "Ge", "Rh", "Rh", "Rh", "Rh", "Rh", "Rh", "Rh", "Rh", "Ge", "Ge", "Ge", "Ge", "Ge", "Ge", "Ge", "Ge"], "cartesian_positions_angstrom": [[-11.245, 2.879, -19.056], [-1.517, 2.864, -19.03], [-4.881, 2.831, -18.842], [-8.083, 2.847, -18.896], [-12.819, 0.437, -18.966], [-3.261, 0.413, -18.818], [-9.644, 0.42, -18.87], [-6.482, 0.39, -18.734], [-12.868, 4.328, -17.909], [-9.719, 4.316, -17.787], [-3.148, 4.248, -17.796], [-6.475, 4.223, -17.618], [-11.301, 1.296, -17.171], [-1.497, 1.268, -17.2], [-4.799, 1.214, -16.945], [-8.118, 1.273, -16.987], [-11.374, 3.49, -16.115], [-1.439, 3.484, -16.135], [-8.253, 3.536, -15.946], [-4.676, 3.55, -15.962], [-12.88, 5.865, -15.968], [-9.851, 5.9, -15.88], [-2.951, 5.896, -15.924], [-6.527, 5.87, -15.827], [-6.441, 2.18, -14.447], [-9.78, 2.082, -14.353], [-12.917, 2.005, -14.418], [-3.101, 2.093, -14.421], [-8.177, 5.2, -14.223], [-4.713, 5.291, -14.329], [-1.477, 4.986, -14.255], [-11.368, 4.989, -14.231], [-10.775, 1.545, -11.923], [-2.14, 1.562, -11.96], [0.012, 5.968, -11.933], [-6.461, 1.614, -11.844], [-8.576, 0.034, -11.682], [-4.338, 0.033, -11.753], [-10.788, 3.054, -9.734], [-12.951, 4.554, -9.731], [-2.156, 3.046, -9.753], [-8.632, 4.55, -9.636], [-4.293, 4.569, -9.676], [-6.456, 3.087, -9.666], [-10.806, 1.532, -7.584], [-2.143, 1.537, -7.591], [-6.467, 1.518, -7.561], [-12.956, 6.108, -7.546], [-8.645, 0.03, -7.507], [-4.296, 0.02, -7.519], [-10.797, 3.054, -5.399], [0.0, 4.581, -5.399], [-6.478, 3.054, -5.399], [-8.638, 4.581, -5.399], [-2.16, 3.054, -5.399], [-4.319, 4.581, -5.399], [-8.638, 0.0, -3.239], [-10.797, 1.527, -3.239], [-4.319, 0.0, -3.239], [-6.478, 1.527, -3.239], [0.0, 0.0, -3.239], [-2.16, 1.527, -3.239], [-6.478, 3.054, -1.08], [-8.638, 4.581, -1.08], [-2.16, 3.054, -1.08], [-4.319, 4.581, -1.08], [-10.797, 3.054, -1.08], [0.0, 4.581, -1.08], [-4.319, 0.0, 1.08], [-6.478, 1.527, 1.08], [0.0, 0.0, 1.08], [-2.16, 1.527, 1.08], [-8.638, 0.0, 1.08], [-10.797, 1.527, 1.08], [-2.16, 3.054, 3.239], [-4.319, 4.581, 3.239], [-10.797, 3.054, 3.239], [0.0, 4.581, 3.239], [-6.478, 3.054, 3.239], [-8.638, 4.581, 3.239], [0.0, 0.0, 5.399], [-2.16, 1.527, 5.399], [-8.638, 0.0, 5.399], [-10.797, 1.527, 5.399], [-4.319, 0.0, 5.399], [-6.478, 1.527, 5.399], [-8.648, 4.514, 7.5], [-0.006, 4.531, 7.518], [-10.813, 3.048, 7.525], [-2.183, 3.057, 7.555], [-6.459, 3.063, 7.546], [-4.32, 4.6, 7.622], [-8.701, 6.117, 9.532], [-12.898, 6.118, 9.572], [-10.796, 1.596, 9.714], [-6.549, 1.526, 9.707], [-2.085, 1.537, 9.732], [-4.31, 0.028, 9.793], [-2.841, 5.006, 12.109], [-5.856, 5.009, 12.085], [-9.051, 5.219, 12.096], [-12.579, 5.253, 12.153], [-7.344, 2.081, 12.176], [-1.331, 2.08, 12.225], [-10.811, 2.198, 12.314], [-4.347, 2.009, 12.691], [-10.773, 5.844, 13.651], [-7.348, 5.898, 13.744], [-1.359, 5.887, 13.78], [-4.363, 5.923, 13.844], [-8.944, 3.524, 13.768], [-12.654, 3.523, 13.783], [-2.9, 3.494, 13.98], [-5.822, 3.504, 13.96], [-12.459, 1.219, 14.765], [-9.145, 1.254, 14.788], [-2.767, 1.271, 15.088], [-5.965, 1.308, 15.056], [-10.784, 4.191, 15.405], [-1.144, 4.249, 15.662], [-7.539, 4.312, 15.645], [-4.378, 4.353, 15.8], [-10.775, 0.38, 16.56], [-0.983, 0.415, 16.678], [-7.656, 0.42, 16.718], [-4.436, 0.456, 16.842], [-12.355, 2.828, 16.677], [-9.193, 2.838, 16.714], [-2.777, 2.872, 16.889], [-6.011, 2.887, 16.91], [-12.356, 5.052, 17.806], [-2.677, 5.188, 17.926], [-6.042, 5.151, 18.03], [-9.254, 5.053, 17.861], [-10.81, 1.992, 18.444], [-1.022, 2.056, 18.494], [-4.358, 2.111, 18.705], [-7.666, 2.027, 18.589], [-10.844, 5.914, 19.626], [-0.948, 5.929, 19.624], [-4.308, 5.905, 19.719], [-7.764, 5.91, 19.704], [-12.362, 3.483, 19.688], [-2.574, 3.488, 19.732], [-6.098, 3.467, 19.79], [-9.31, 3.472, 19.738], [-12.394, 1.293, 20.849], [-2.625, 1.218, 20.801], [-6.018, 1.15, 20.861], [-9.308, 1.272, 20.887], [-10.864, 4.348, 21.522], [-1.001, 4.324, 21.478], [-4.306, 4.2, 21.487], [-7.69, 4.278, 21.553], [-10.895, 0.432, 22.681], [-1.009, 0.421, 22.618], [-4.237, 0.411, 22.562], [-7.726, 0.431, 22.626], [-12.42, 2.862, 22.737], [-2.568, 2.856, 22.645], [-6.016, 2.849, 22.639], [-9.344, 2.873, 22.739], [-12.456, 5.06, 23.903], [-2.662, 5.081, 23.759], [-5.954, 5.148, 23.672], [-9.276, 5.108, 23.868], [-10.89, 2.02, 24.556], [-1.076, 2.023, 24.486], [-4.286, 2.087, 24.325], [-7.619, 2.116, 24.439]]}, "structure_relaxed_in_r2scan": {"lattice_angstrom": [[0.0, 6.108, 0.0], [-12.957, 0.0, 0.0], [-6.019, -3.053, 44.457]], "species": ["Rh", "Rh", "Rh", "Rh", "Rh", "Rh", "Rh", "Rh", "Ge", "Ge", "Ge", "Ge", "Ge", "Ge", "Ge", "Ge", "Rh", "Rh", "Rh", "Rh", "Rh", "Rh", "Rh", "Rh", "In", "In", "In", "In", "As", "As", "As", "As", "As", "As", "In", "As", "In", "In", "In", "As", "In", "As", "As", "In", "As", "As", "As", "In", "In", "In", "In", "As", "In", "As", "In", "As", "In", "As", "In", "As", "In", "As", "In", "As", "In", "As", "In", "As", "In", "As", "In", "As", "In", "As", "In", "As", "In", "As", "In", "As", "In", "As", "In", "As", "In", "As", "As", "As", "In", "In", "In", "As", "In", "In", "As", "As", "As", "In", "As", "As", "As", "As", "In", "In", "In", "As", "Rh", "Rh", "Rh", "Rh", "Rh", "Rh", "Rh", "Rh", "Ge", "Ge", "Ge", "Ge", "Ge", "Ge", "Ge", "Ge", "Rh", "Rh", "Rh", "Rh", "Rh", "Rh", "Rh", "Rh", "Ge", "Ge", "Ge", "Ge", "Ge", "Ge", "Ge", "Ge", "Rh", "Rh", "Rh", "Rh", "Rh", "Rh", "Rh", "Rh", "Ge", "Ge", "Ge", "Ge", "Ge", "Ge", "Ge", "Ge", "Rh", "Rh", "Rh", "Rh", "Rh", "Rh", "Rh", "Rh", "Ge", "Ge", "Ge", "Ge", "Ge", "Ge", "Ge", "Ge"], "cartesian_positions_angstrom": [[-11.278, 2.881, -19.068], [-1.54, 2.871, -19.03], [-4.828, 2.825, -18.832], [-8.072, 2.844, -18.883], [-12.877, 0.467, -18.98], [-3.235, 0.438, -18.822], [-9.637, 0.446, -18.884], [-6.46, 0.403, -18.726], [-12.882, 4.354, -17.95], [-9.725, 4.327, -17.85], [-3.139, 4.286, -17.814], [-6.454, 4.206, -17.629], [-11.312, 1.286, -17.209], [-1.511, 1.28, -17.189], [-4.796, 1.193, -16.924], [-8.113, 1.263, -16.985], [-11.375, 3.474, -16.181], [-1.423, 3.484, -16.169], [-8.32, 3.508, -15.989], [-4.612, 3.519, -15.982], [-12.869, 5.866, -15.978], [-9.868, 5.907, -15.908], [-2.933, 5.898, -15.908], [-6.55, 5.836, -15.83], [-6.451, 2.172, -14.542], [-9.83, 2.067, -14.372], [-12.902, 2.005, -14.471], [-3.047, 2.088, -14.42], [-8.222, 5.175, -14.24], [-4.712, 5.29, -14.354], [-1.456, 4.979, -14.246], [-11.364, 4.963, -14.246], [-10.705, 1.512, -11.872], [-2.262, 1.532, -11.89], [-0.016, 6.102, -11.982], [-6.48, 1.61, -11.875], [-8.542, -0.015, -11.683], [-4.411, -0.019, -11.749], [-10.798, 3.082, -9.755], [-12.961, 4.6, -9.784], [-2.166, 3.076, -9.761], [-8.615, 4.535, -9.611], [-4.336, 4.553, -9.646], [-6.468, 3.03, -9.676], [-10.817, 1.549, -7.583], [-2.142, 1.55, -7.585], [-6.474, 1.507, -7.533], [-12.958, 6.102, -7.577], [-8.658, 0.033, -7.52], [-4.296, 0.024, -7.531], [-10.797, 3.054, -5.399], [0.0, 4.581, -5.399], [-6.478, 3.054, -5.399], [-8.638, 4.581, -5.399], [-2.16, 3.054, -5.399], [-4.319, 4.581, -5.399], [-8.638, 0.0, -3.239], [-10.797, 1.527, -3.239], [-4.319, 0.0, -3.239], [-6.478, 1.527, -3.239], [0.0, 0.0, -3.239], [-2.16, 1.527, -3.239], [-6.478, 3.054, -1.08], [-8.638, 4.581, -1.08], [-2.16, 3.054, -1.08], [-4.319, 4.581, -1.08], [-10.797, 3.054, -1.08], [0.0, 4.581, -1.08], [-4.319, 0.0, 1.08], [-6.478, 1.527, 1.08], [0.0, 0.0, 1.08], [-2.16, 1.527, 1.08], [-8.638, 0.0, 1.08], [-10.797, 1.527, 1.08], [-2.16, 3.054, 3.239], [-4.319, 4.581, 3.239], [-10.797, 3.054, 3.239], [0.0, 4.581, 3.239], [-6.478, 3.054, 3.239], [-8.638, 4.581, 3.239], [0.0, 0.0, 5.399], [-2.16, 1.527, 5.399], [-8.638, 0.0, 5.399], [-10.797, 1.527, 5.399], [-4.319, 0.0, 5.399], [-6.478, 1.527, 5.399], [-8.66, 4.514, 7.491], [0.018, 4.528, 7.504], [-10.805, 3.012, 7.565], [-2.17, 3.07, 7.57], [-6.464, 3.068, 7.572], [-4.319, 4.617, 7.624], [-8.716, 6.086, 9.556], [-12.882, 6.09, 9.586], [-10.797, 1.591, 9.764], [-6.582, 1.521, 9.71], [-2.052, 1.541, 9.716], [-4.307, 0.092, 9.793], [-2.851, 5.014, 12.101], [-5.874, 5.003, 12.096], [-9.023, 5.205, 12.129], [-12.596, 5.249, 12.176], [-7.357, 2.04, 12.22], [-1.329, 2.048, 12.246], [-10.815, 2.21, 12.426], [-4.355, 2.022, 12.736], [-10.78, 5.826, 13.67], [-7.33, 5.89, 13.775], [-1.386, 5.883, 13.771], [-4.369, 5.911, 13.832], [-8.897, 3.512, 13.834], [-12.72, 3.511, 13.83], [-2.869, 3.49, 13.983], [-5.857, 3.489, 13.988], [-12.474, 1.207, 14.78], [-9.153, 1.24, 14.802], [-2.766, 1.287, 15.08], [-5.956, 1.3, 15.09], [-10.813, 4.193, 15.442], [-1.161, 4.301, 15.701], [-7.536, 4.326, 15.72], [-4.365, 4.356, 15.83], [-10.799, 0.393, 16.57], [-1.043, 0.448, 16.705], [-7.645, 0.453, 16.741], [-4.379, 0.476, 16.846], [-12.413, 2.827, 16.694], [-9.216, 2.837, 16.723], [-2.74, 2.876, 16.901], [-5.988, 2.885, 16.925], [-12.387, 5.06, 17.777], [-2.681, 5.162, 17.93], [-6.02, 5.161, 17.994], [-9.259, 5.059, 17.823], [-10.83, 1.991, 18.428], [-1.04, 2.047, 18.546], [-4.345, 2.1, 18.716], [-7.659, 2.044, 18.607], [-10.854, 5.915, 19.602], [-0.96, 5.916, 19.63], [-4.303, 5.901, 19.708], [-7.759, 5.904, 19.667], [-12.356, 3.484, 19.685], [-2.588, 3.496, 19.749], [-6.076, 3.486, 19.772], [-9.336, 3.476, 19.714], [-12.403, 1.294, 20.832], [-2.638, 1.22, 20.791], [-6.017, 1.167, 20.804], [-9.301, 1.273, 20.84], [-10.863, 4.353, 21.507], [-1.015, 4.32, 21.489], [-4.316, 4.215, 21.495], [-7.686, 4.283, 21.52], [-10.892, 0.431, 22.649], [-0.996, 0.421, 22.605], [-4.269, 0.426, 22.535], [-7.724, 0.437, 22.57], [-12.412, 2.862, 22.723], [-2.581, 2.848, 22.64], [-6.032, 2.842, 22.603], [-9.336, 2.863, 22.699], [-12.444, 5.061, 23.88], [-2.682, 5.093, 23.695], [-5.976, 5.139, 23.603], [-9.26, 5.093, 23.791], [-10.876, 2.012, 24.548], [-1.07, 2.017, 24.481], [-4.315, 2.099, 24.312], [-7.628, 2.095, 24.398]]}}], "notes_on_the_results": {"notes": ["at electron barriers under 0.11 eV the Fermi level is inside r²SCAN's own conduction band, whose electrons may hold the barrier up", "the search could add or remove atoms at the chemical potentials given, as if from a reservoir, and the interface energy includes what that gained; had the two crystals been their only source, with pure elements left over, the same cells would give 1.10 J/m², or less if those elements reacted in turn", "the learned potential has this contact's own cell up to 4% from r²SCAN's, so its choice of cells, and the strain energy that the interface energy rests on, are less sure"]}, "run_times": ["structure search with the learned potential PET-MAD, 6 runs (136 to 208 atoms): 818 to 1,286 s each on 16 vCPUs (AMD EPYC).", "r²SCAN relaxation in our DFT code (198 atoms): 558 s on 60 vCPUs (AMD EPYC).", "r²SCAN single point in our DFT code (198 atoms): 960 s on 60 vCPUs (Intel Xeon).", "r²SCAN relaxation in our DFT code, 2 runs (136 to 170 atoms): 204 to 500 s each on 16 vCPUs (AMD EPYC).", "r²SCAN single point in our DFT code (136 atoms): 186 s on 16 vCPUs (AMD EPYC).", "r²SCAN single point in our DFT code (170 atoms): 158 s on 60 vCPUs (Intel Xeon)."]}